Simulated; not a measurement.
{"formula": "Ti2S", "space_group": "Pnma", "property": "plasma frequency and Fermi velocity", "method": {"name": "r²SCAN", "program": "The DFT code and BoltzTraP2 26.3.1", "known_error": "In our tests on 28 metals, its plasma frequencies missed the measured ones by 13% in the median and were mostly too high, most of all in the magnets Fe and FeSn, at 1.7 and 2.6 times the measured."}, "notes": ["BoltzTraP2 interpolated the bands from 1392 irreducible k-points. The sums over the Fermi surface are at 300 K, without spin–orbit coupling. The plasma frequency is Drude's, unscreened. All electrons are taken to have one mean free path λ, which isn't calculated. Correlations that make electrons heavier are left out."], "structure": {"cell": {"a": 6.461, "b": 3.314, "c": 8.015}, "sites": [["Ti", "4c", 0.0205, 0.25, 0.1694], ["Ti", "4c", 0.1489, 0.25, 0.5595], ["S", "4c", 0.273, 0.25, 0.8493]], "relaxed_in": "r²SCAN", "starting_structure": "a calculated one from the Alexandria database"}, "values": {"plasma_frequency_eV": 2.73, "rms_fermi_velocity_1e5_m_per_s": 2.4, "resistivity_times_mean_free_path_1e-16_ohm_m2": 17.6, "lowest_plasma_frequency_eV": 2.45, "highest_plasma_frequency_eV": 2.95, "resistivity_times_mean_free_path_along_best_axis_1e-16_ohm_m2": 15.9, "resistivity_times_mean_free_path_along_worst_axis_1e-16_ohm_m2": 20.6}, "ground_state": {"method": "r²SCAN", "program": "dft", "energy_above_hull_meV_per_atom": 50, "magnetic_order": "none"}, "notes_on_the_results": {"notes": ["The plasma frequency is 2.95 eV along c, 2.77 along a and 2.45 along b, with a root mean square of 2.73. On their own k-mesh, these sums have 0.71 states per eV and atom at the Fermi level.", "The resistivity times λ is 15.9 × 10⁻¹⁶ Ω m² along c, 16.9 along a and 20.6 along b, with a harmonic mean of 17.6.", "The remaining notes are on the crystal's structure and ground state.", "The crystal lies 50 meV per atom above another structure of this formula, a measured one (COD 2310457) in space group Pnnm."]}, "run_times": {"this_property": ["r²SCAN single point with band energies, 7 runs (12 atoms, 270 k-points): from 10 s (bands at 84 k-points) to 31 s (bands at 1,392 k-points) on 16 vCPUs (AMD EPYC), summing to 1.9 min.", "BoltzTraP2, band interpolation and Boltzmann transport, 4 runs (12 atoms, 8 bands): from 3 s (84 irreducible k-points) to 11 s (1,392 irreducible k-points) on 4 vCPUs (AMD EPYC), summing to 21 s.", "Together these used 32 vCPU-minutes."]}}